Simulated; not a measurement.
{"formula": "Ba3Sb2O", "space_group": "Pbam", "property": "surface energy and band edges", "of": {"face": "(1 0 0)", "terminations": ["half a plane of Ba, with O at 0.61 Å beneath it as cut", "half a plane of Ba, with Sb at 0.86 Å beneath it as cut"]}, "method": {"name": "r²SCAN+rVV10 on a slab", "program": "dft"}, "notes": ["The cut leaves half of one plane on each side, and a face that ends in a whole plane can have very different values.", "The cut breaks 13.9 Ba–Sb (3.46 to 3.76 Å) and 2.3 Ba–O (2.52 Å) bonds per nm², for the two new faces together.", "The slab's two sides differ, so its energy and stress are their means, and any pair of numbers is in the order of the terminations.", "The slab is bare and stoichiometric. A learned potential (PET-OMat) chose its cut.", "The values leave out spin–orbit coupling.", "The remaining notes are on the crystal's structure and ground state.", "Without spin–orbit coupling, a narrow gap in r²SCAN+rVV10 of a compound of Sb, Te, Hg or Tl can be too wide as well as too narrow."], "caution": "Some of these results are doubtful; see the notes after them.", "values": {"mean_surface_energy_J_per_m2": null, "ionisation_energy_eV": null, "electron_affinity_eV": null}, "structure": {"cell": {"a": 12.45, "b": 12.689, "c": 5.087}, "sites": [["Ba", "4g", 0.0289, 0.1734, 0], ["Ba", "4g", 0.1812, 0.5157, 0], ["Ba", "4h", 0.2445, 0.7391, 0.5], ["Sb", "4h", 0.0121, 0.3879, 0.5], ["Sb", "4h", 0.1121, 0.9785, 0.5], ["O", "4g", 0.2299, 0.1942, 0]], "relaxed_in": "r²SCAN+rVV10", "starting_structure": "a measured one from the Crystallography Open Database", "slab": {"atoms": 96, "thickness_A": 24.9, "surface_cell": {"a": 10.17, "b": 12.69, "gamma": 90.0}}}, "ground_state": {"method": "r²SCAN+rVV10", "program": "dft", "energy_above_hull_meV_per_atom": 0, "magnetic_order": "none"}, "notes_on_the_results": {"notes": ["As cut, the slab has an electric field inside, from a polar cut or from charge that passes between its sides, and it wasn't relaxed. Another termination of this face needn't have one. Such a field tilts a slab's levels, and makes its energy depend on its thickness. So its figures are unreliable, and none is given as a value."], "on_the_method": {"known_error": "None applies, since it gives no value."}}, "run_times": {"this_property": ["The learned potential PET-OMat, first guess at the structure, which DFT may not use (24 atoms): 14 s on 4 vCPUs (AMD EPYC).", "The learned potential PET-OMat, screening and relaxations of candidate slabs, 3 runs (at most 128 atoms): from 79 s (1 face) to 6.7 min (14 faces) on 16 vCPUs (AMD EPYC), summing to 10 min.", "r²SCAN+rVV10 relaxation in a fixed cell, 9 runs (cell with vacuum): from 29 s (24 atoms, 10 k-points, 5 steps) to 5.4 min (72 atoms, 10 k-points, 10 steps) on 16 vCPUs (AMD EPYC), summing to 19 min.", "r²SCAN+rVV10 single point, 24 runs: from 13 s (24 atoms, 54 k-points) to 9.1 min (96 atoms, 30 k-points, cell with vacuum) on 16 vCPUs (AMD EPYC), summing to 43 min.", "r²SCAN+rVV10 single point (24 atoms, 8 k-points, cell with vacuum): 40 s on 4 vCPUs (AMD EPYC).", "r²SCAN+rVV10 single point with band energies, 4 runs: from 12 s (24 atoms, 32 k-points, bands at 1 k-point) to 4.7 min (72 atoms, 12 k-points, bands at 18 k-points, cell with vacuum) on 16 vCPUs (AMD EPYC), summing to 9.1 min.", "HSE06 single point with band energies (24 atoms, 8 k-points, bands at 4 k-points): 33 s on 32 vCPUs (AMD EPYC).", "HSE06 single point, 4 runs (cell with vacuum): from 92 s (24 atoms, 8 k-points) to 9.3 min (48 atoms, 8 k-points) on 16 vCPUs (AMD EPYC), summing to 16 min.", "Together these used 26 vCPU-hours.", "These runs were for 5 cuts of its faces together."]}}